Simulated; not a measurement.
{"formula": "Rb2Zn(H2P2O7)2·2H2O", "space_group": "P-1", "property": "lattice thermal conductivity", "of": {"temperature_K": 600}, "method": {"name": "the phonons' Boltzmann equation with three-phonon, four-phonon and isotope scattering, and wave-like tunnelling between branches, on forces from r²SCAN", "program": "The DFT code, phono3py 4.13 and FourPhonon 1.3, with our own scripts for the force constants", "known_error": "In our tests near 300 K, some in PBEsol, crystals that were too anharmonic for this method or had imaginary modes came out at 0.3 to 4 times the measured value."}, "notes": ["The crystal is taken as perfectly ordered, and any mixing of its elements on one kind of site, as in a solid solution, would usually lower the conductivity, and greatly if their masses differ widely.", "Wavevectors q are in the reciprocal axes of the conventional cell.", "The remaining notes are on the crystal's structure and ground state.", "The gap in r²SCAN is typically 20 to 30% too narrow, by our tests."], "caution": "Some of these results are doubtful; see the notes after them.", "structure": {"cell": {"a": 6.93, "b": 7.382, "c": 7.735, "alpha": 81.46, "beta": 70.85, "gamma": 85.33}, "sites": [["Rb", "2i", 0.4023, 0.7777, 0.2084], ["Zn", "1a", 0, 0, 0], ["H", "2i", 0.1163, 0.3208, 0.7902], ["H", "2i", 0.1208, 0.1861, 0.6478], ["H", "2i", 0.2369, 0.4639, 0.0424], ["H", "2i", 0.4239, 0.2338, 0.4176], ["P", "2i", 0.1551, 0.2324, 0.2576], ["P", "2i", 0.2616, 0.6951, 0.7457], ["O", "2i", 0.0537, 0.2125, 0.7747], ["O", "2i", 0.0864, 0.7339, 0.6475], ["O", "2i", 0.1908, 0.1147, 0.1064], ["O", "2i", 0.2345, 0.1562, 0.4134], ["O", "2i", 0.2462, 0.4255, 0.1724], ["O", "2i", 0.2373, 0.5015, 0.8444], ["O", "2i", 0.2537, 0.8418, 0.8633], ["O", "2i", 0.4533, 0.7084, 0.5691]], "relaxed_in": "r²SCAN", "starting_structure": "a calculated one from the Materials Project"}, "values": {"conductivity_W_per_m_K": null}, "ground_state": {"method": "r²SCAN", "program": "dft", "energy_above_hull_meV_per_atom": 0, "magnetic_order": "none"}, "notes_on_the_results": {"notes": ["The conductivity isn't settled, since the calculation gives its phonons a mean width of 22.8% of their frequencies, counting none as over 100%, which is too wide for the method, whose limit is 8%. That width may be the method's error, since the crystal has stiff bonds, with phonons up to 3483 cm⁻¹, and where such bonds swing, as in a molecular ion, this method can overstate four-phonon scattering. Without four-phonon scattering, whose calculated rates are unsure once they are so high, the mean width would be 6.6%. The fitted force constants give no imaginary phonon.", "The solution itself came to 1.25 W/(m K), as a mean over directions. That and the figures below may be far off, and count as no values. In our tests, crystals that were too anharmonic mostly came out at 0.4 to 0.9 times their measured conductivities, but CuI at 4 times. The force constants were fitted to the forces in 142 randomly displaced supercells, with Born charges found by perturbation theory with r²SCAN.", "By direction, the solution came to 1.28 W/(m K) along a, 1.17 along b and 1.47 along c, and its principal values are 0.93, 1.22 and 1.59. The lowest lies 42° from the normal to a and c.", "The heat capacity is 2.64 MJ/(m³ K). In displacements as large as classical thermal motion's, the cubic forces are 22% of the harmonic ones. The strongest bonds set that figure, which says little of a loosely held atom. Over all the modes, most of which carry little heat, the phonons' widths are on average 22.8% of their frequencies, and would be 6.6% without four-phonon scattering. Four-phonon collisions make 44% of the scattering of those that carry the heat.", "Half of the heat is carried by phonons below 37 cm⁻¹, and nine tenths below 409, in a spectrum that reaches 3483 and whose widest gap runs from 1658 to 2558. Half is carried by free paths of over 2.7 nm, in modes that hold 0.61% of the heat capacity. Half is carried by phonons that are faster than 2.0 km/s, and half by those that live longer than 1.2 ps. These medians follow whichever modes still carry the heat, so more scattering can raise them.", "By frequency, in steps of 100 cm⁻¹ from zero, the shares of the heat are 76, 6, 4, 3, 3 and 2%, with 5% above 600. By branch, counted from the lowest at each wavevector, the first 6 carry 25, 31, 12, 1, 1 and 1%, and the other 87 together 28%.", "These are the 8 modes with the largest shares of the heat on this mesh of 175 wavevectors, each with its number of equivalent wavevectors, its frequency, speed and lifetime, and their joint share: branch 2 at q = (1/7, 0, 0), ×2, 13 cm⁻¹, 2.5 km/s, 8.8 ps, 5.0%; branch 2 at q = (0, 1/5, 0), ×2, 17 cm⁻¹, 2.0 km/s, 6.4 ps, 3.3%; branch 1 at q = (0, 1/5, 0), ×2, 15 cm⁻¹, 2.6 km/s, 2.8 ps, 2.5%; branch 2 at q = (1/7, 0, 1/5), ×2, 30 cm⁻¹, 2.8 km/s, 2.6 ps, 2.4%; branch 2 at q = (1/7, 1/5, 0), ×2, 31 cm⁻¹, 2.7 km/s, 2.8 ps, 2.2%; branch 3 at q = (1/7, 0, 0), ×2, 31 cm⁻¹, 3.8 km/s, 1.6 ps, 2.1%; branch 2 at q = (0, 0, 1/5), ×2, 16 cm⁻¹, 1.5 km/s, 7.3 ps, 2.0%; branch 1 at q = (1/7, 0, 1/5), ×2, 17 cm⁻¹, 2.0 km/s, 3.7 ps, 1.8%. The modes nearest Γ also stand for the longer waves that the mesh misses, so their shares, and those of the lowest frequencies, depend on the mesh. The four-phonon rates are sampled at random, so the lifetime and share of a mode that is scattered mostly that way can be far off.", "It would be 18% higher without four-phonon scattering, the same with one isotope of each element, and the same by relaxation times. Tunnelling between modes gives 84% of it, or 1.0 W/(m K), which is left out of the shares of the heat above. Our own correction for the longest sound waves, which phono3py's mesh samples poorly, gives 3% of the conductivity. In grains of 100 nm, whose walls scatter every phonon, it is 1.24 W/(m K), or 99% as much. That includes 1.0 W/(m K) of tunnelling, which was calculated again with the walls' scattering added to the modes' widths. Of the heat in those grains, tunnelling aside, half is carried below 38 cm⁻¹ and nine tenths below 412, and the lowest three branches carry 68%. With tunnelling, the conductivity within such a grain is 1.27 W/(m K) along a, 1.16 along b and 1.46 along c. Tunnelling isn't calculated again for the mean values without four-phonon scattering and with one isotope of each element, but is held at 1.0 W/(m K).", "By the fitted force constants, the lowest optical mode at Γ is 49 cm⁻¹, with 44% of its kinetic energy on Rb, 40% on O and 15% on P; and the lowest mode of the waves that double the cell, at q = (0, 0, 1/2), is 24 cm⁻¹, moving the atoms mostly along a, with 38% of its kinetic energy on O, 31% on Rb, 18% on P and 11% on Zn. Under 40 cm⁻¹ the fit can be off by tens of cm⁻¹, and can hide a weak instability. A mode can be low because its atoms are heavy, so these shares needn't show which atom is held most loosely.", "At 600 K its phonons are strongly damped. Heat then also shifts their frequencies, which is left out, and can change the value by a third or more. The widths and the four-phonon share may be too high, and the conductivity too low, since the crystal has stiff bonds, with phonons up to 3483 cm⁻¹, and where such bonds swing, as in a molecular ion, this method can overstate four-phonon scattering. Hydrogen's zero-point motion is large, and its effect on the force constants is left out. In our test, r²SCAN gave LiH 1.5 times its measured conductivity, and NaH 3 times a pressed pellet's.", "A separate calculation of its harmonic spectrum, by frozen waves, found no imaginary mode at its own wavevectors."]}, "run_times": {"this_property": ["Drawing of randomly displaced supercells: 5 s on 4 vCPUs (AMD EPYC).", "r²SCAN single point, 144 runs: from 5 s (93 atoms, 4 k-points) to 30 s (155 atoms, 4 k-points) on 16 vCPUs, summing to 29 min.", "r²SCAN single point, 2 runs (93 atoms, 2 k-points): 15 s each on 4 vCPUs (Intel Xeon).", "r²SCAN DFPT permittivity and Born charges with their ground state (31 atoms, 36 k-points, further k-points of its own for the field's response): 15 s on 16 vCPUs (Intel Xeon).", "phono3py and FourPhonon, phonon Boltzmann transport with three-phonon scattering and randomly sampled four-phonon processes, after a fit of force constants to given forces (31 atoms, 175 three-phonon q-points): 33 min on 32 vCPUs (AMD EPYC).", "Together these used 25 vCPU-hours."]}}